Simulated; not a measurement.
{"formula": "FeZnSb2", "space_group": "P-3m1", "property": "Bader charges", "method": {"name": "r²SCAN, with Bader's analysis of the density", "program": "our DFT code", "known_error": "In our tests on over 100 crystals, our DFT code's and VASP's mean charges of an element differed by 0.01 e in the median, and by about 0.3 e at most, in perchlorates, where our DFT code's match a calculation with all the electrons."}, "notes": ["A Bader charge is not an oxidation state: in a salt it's usually smaller, and in an alloy it also counts how the atoms share the space.", "Our own script averages the atoms' charges, and gives any maximum of the density on a bond between two like atoms of a non-metal or metalloid to those atoms.", "Electrons between the atoms, as in an electride, count as an atom's unless the density has a maximum there.", "The values leave out spin–orbit coupling.", "The remaining notes are on the crystal's structure and ground state.", "r²SCAN puts the magnetic metals Cr, Fe and Co too low in energy beside many of their compounds, so one that has been made can seem unstable, most of all where that element is among its competing phases.", "A non-collinear magnetic order, of which none was calculated, may be lower.", "r²SCAN can give a metal moments that are too large, or that the real one lacks, and can choose the wrong order."], "caution": "The crystal's structure or ground state is in some doubt; see the notes after the results.", "structure": {"cell": {"a": 4.291, "c": 5.183}, "sites": [["Fe", "1a", 0, 0, 0], ["Zn", "1b", 0, 0, 0.5], ["Sb", "2d", "1/3", "2/3", 0.2156]], "relaxed_in": "r²SCAN", "starting_structure": "a calculated one from the Materials Project"}, "values": {"mean_charges_e": {"Fe": 0.2, "Zn": 0.23, "Sb": -0.22}, "mean_basin_volumes_Å3": {"Fe": 13.3, "Zn": 15.1, "Sb": 27.1}}, "ground_state": {"method": "r²SCAN", "program": "our DFT code", "energy_above_hull_meV_per_atom": 150, "magnetic_order": "antiferromagnetic"}, "notes_on_the_results": {"notes": ["The remaining notes are on the crystal's structure and ground state.", "In its magnetic order, a distortion strains the crystal by up to 0.8%, which is averaged out in the structure that is given."]}, "run_times": {"this_property": ["Our DFT code, r²SCAN single point with Bader charges (8 atoms, 2,048 k-points, spin-polarised): 68 s on 16 vCPUs (AMD EPYC)."]}}